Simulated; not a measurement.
{"material": "amorphous SiO₂/largely crystalline HfO₂ with an oxide layer of 75% Y and 25% Ga", "family": "dipole layers between amorphous silica and largely crystalline hafnia", "design": {"dopant": "Ga", "codopant": "Y", "share": 75}, "added_cations_1e14_per_cm2": {"Ga": 1.81, "Y": 5.44}, "method": "Learned potentials made this structure. NEP89 quenched the two films, and PET-MAD relaxed them, and then, with every mass set to 25 u, melted the middle of the stack at 5000 K, held it at 3200 K for 4.5 ps, cooled it to 1400 K in 9 ps and then to 100 K, and relaxed it. r²SCAN at 500 eV (PAW, Γ point, dipole correction) then relaxed it for up to 12 steps, towards 0.12 eV/Å. Atoms tagged 0 stayed where the potentials put them, and those tagged 2 moved as one body. The undoped stacks' and crystalline oxides' values were calculated beforehand in the DFT code, with the same PAW files. A threshold shift is the vacuum step of a blank, which is the same stack with a layer of HfO₂, less this stack's.", "check_against_measurements": "This method missed its check: for six elements, differences between mean shifts were 0.32 V off, where 0.25 was allowed and predicting no change gives 0.44. That supports a large change's direction, and not its size. The other quantities are unchecked. No measured shift was compared for Ga. Measured with Y alone, in other stacks: −0.14 V for 0.1 nm of its oxide, and −0.22 V for 0.7 nm (Zheng et al., IEEE Transactions on Electron Devices, 2022).", "limits": "There is no silicon channel, gate metal or fixed charge, and the layer was put at the interface by hand. The potentials have no explicit long-range electrostatics. PET-MAD's energies favour large dipoles more than r²SCAN's do, so it probably exaggerates differences between layers. The slab's free faces can set its gap. The melt's height is fixed by an assumed volume for each oxide, which the added thickness mostly repeats.", "note": "This is one small glass. Its step scatters from glass to glass by 0.6 to 1.2 V, depending on the layer, so only the mean of many is a prediction. A state's shares are as the DFT code divides it among the atoms, and another division would give other shares.", "zero_of_the_shifts": "The blank only adds HfO₂ to HfO₂, which should shift nothing, yet its vacuum step lies 0.26 ± 0.05 V from that of the stack with no layer, for an unknown cause. So the zero of these shifts is unsure by about that much, and those from the blank were mostly more negative than the measured ones. This layer's mean shift is negative from the blank and positive from the stack with no layer, so the calculation doesn't show which way it moves a threshold.", "threshold_shift_of_all_cells_V": {"mean": -0.229, "standard_error": 0.067, "cells": 128, "mean_from_the_stack_with_no_layer": 0.036}, "r2SCAN": {"vacuum_step_hafnia_less_silica_eV": -1.824, "slab_gap_eV": 3.838, "highest_filled_state_shares": {"O": 0.95, "Si": 0.01, "Hf": 0.01, "Ga": 0.01, "Y": 0.02}, "lowest_empty_state_shares": {"O": 0.4, "Si": 0.0, "Hf": 0.6, "Ga": 0.0, "Y": 0.0}, "threshold_shift_V": -0.037, "largest_force_left_eV_per_angstrom": 0.104, "dopants": {"Ga": {"effective_coordination_number": 4.28, "oxygen_bond_angstrom": 1.893, "share_of_its_oxygens_on_Si": 0.14, "share_of_its_oxygens_on_Hf": 0.71}, "Y": {"effective_coordination_number": 5.13, "oxygen_bond_angstrom": 2.254, "share_of_its_oxygens_on_Si": 0.26, "share_of_its_oxygens_on_Hf": 0.7}}, "Si_O_Si_bridges": 44, "oxygens_on_one_Si": 8, "O_O_bonds": 0}, "structure_from_the_learned_potentials": {"cell_angstrom": [10.5, 10.5, 29.0], "elements": "O O O O Si O Si O O O O O Si O O Si Si Si O Si Si O O O Si O Si O O Si O O O Si O O O O O Si Si O O Si O O O O O Si Si O O O O O O Si Si O Si O O O Si Si O O Si O O Si O Hf Hf O O O O O O O O O O O O Hf O O Hf Hf O O O Hf Hf O O Hf O Hf Hf O Hf Hf Hf Hf O O Hf O Hf O O O O O O O O O O Hf O O O O Hf Hf Hf Hf O O O O Hf O Hf O O Hf O O O Ga O O O O O Y Y O O Y Y Ga O O Y O Y O", "tags": "01001111001000010100011011110001001000001110110010001011111100011010110121211222221112211222122211121112112111222212111121112122211212222221211111111111111111111111", "positions_angstrom": [[7.958, 3.794, 7.757], [6.334, 8.754, 10.116], [5.118, 6.359, 5.457], [9.864, 5.05, 6.206], [2.967, 9.544, 9.741], [0.831, 2.73, 9.891], [3.192, 4.323, 11.144], [5.985, 0.083, 12.559], [9.252, 0.925, 7.908], [0.346, 1.408, 5.775], [4.627, 3.88, 11.748], [6.62, 9.999, 7.771], [1.799, 3.466, 8.719], [5.679, 4.941, 7.546], [5.818, 0.955, 5.598], [10.383, 7.652, 12.449], [1.825, 1.175, 6.453], [3.882, 7.075, 11.525], [1.164, 7.209, 6.664], [4.845, 2.131, 6.149], [5.746, 4.946, 5.913], [6.4, 3.745, 9.831], [8.618, 0.334, 12.472], [1.703, 10.051, 6.458], [0.903, 1.258, 10.57], [1.011, 6.515, 12.695], [6.646, 7.34, 10.872], [6.829, 2.337, 11.959], [5.318, 7.782, 7.786], [0.31, 5.913, 7.238], [3.46, 8.271, 6.112], [1.935, 3.934, 12.13], [8.858, 8.914, 8.937], [5.643, 9.071, 8.72], [3.3, 8.496, 10.946], [2.117, 8.838, 8.537], [7.311, 4.863, 5.448], [4.976, 3.59, 5.397], [1.847, 2.175, 7.741], [2.095, 8.552, 6.939], [9.156, 7.412, 9.496], [0.324, 9.217, 12.569], [7.615, 0.569, 10.143], [9.296, 1.217, 6.279], [6.955, 7.708, 12.404], [3.115, 3.768, 9.601], [4.357, 10.012, 9.038], [9.771, 6.56, 8.263], [7.79, 6.66, 9.955], [6.4, 3.652, 8.23], [5.002, 7.804, 6.186], [8.697, 2.614, 5.703], [10.006, 7.466, 10.872], [8.28, 0.032, 5.729], [10.196, 0.286, 10.142], [10.254, 0.426, 14.485], [2.912, 5.909, 11.018], [8.882, 0.032, 9.229], [7.25, 0.801, 11.736], [10.289, 4.286, 13.69], [6.719, 10.214, 6.134], [3.318, 1.574, 5.875], [5.481, 2.404, 7.659], [0.672, 1.315, 12.227], [10.163, 0.17, 12.901], [8.514, 4.124, 6.26], [2.263, 0.399, 10.299], [6.064, 8.851, 5.509], [6.259, 3.789, 11.458], [7.083, 4.849, 12.326], [1.253, 4.799, 7.97], [1.181, 4.974, 13.213], [6.449, 2.411, 21.78], [8.918, 9.417, 19.323], [7.914, 2.409, 23.172], [9.349, 7.44, 13.686], [2.315, 9.652, 18.469], [1.196, 5.912, 21.783], [1.197, 9.416, 21.779], [1.199, 2.415, 21.789], [9.172, 9.425, 21.582], [3.96, 7.665, 23.538], [7.686, 0.64, 19.6], [5.237, 6.584, 10.751], [8.067, 7.19, 16.145], [6.766, 4.157, 23.602], [3.924, 9.426, 21.583], [0.964, 0.662, 17.972], [10.171, 2.264, 17.776], [3.959, 4.163, 23.549], [5.336, 7.66, 22.073], [7.919, 5.908, 23.171], [7.954, 7.526, 19.035], [1.522, 7.664, 23.592], [9.175, 2.412, 21.59], [5.33, 0.662, 22.072], [6.27, 0.698, 18.052], [4.201, 7.11, 13.123], [4.884, 4.304, 15.923], [0.08, 0.665, 22.074], [10.296, 9.294, 17.681], [6.642, 7.774, 17.278], [3.951, 9.2, 19.525], [6.772, 7.66, 23.598], [4.351, 5.902, 19.461], [5.806, 8.634, 13.78], [7.919, 9.413, 23.168], [3.87, 2.656, 19.496], [7.172, 9.531, 14.804], [10.262, 0.555, 19.804], [2.669, 5.912, 23.168], [6.446, 9.411, 21.783], [2.667, 2.413, 23.177], [9.206, 4.164, 23.546], [2.128, 1.937, 18.972], [1.515, 0.662, 23.601], [7.982, 4.441, 18.858], [1.83, 0.47, 16.166], [10.399, 7.779, 19.922], [2.977, 4.491, 18.977], [9.206, 0.661, 23.547], [5.247, 7.713, 20.006], [10.29, 4.084, 19.929], [9.208, 5.944, 19.44], [6.763, 0.662, 23.598], [4.888, 0.658, 19.788], [3.957, 0.665, 23.545], [1.518, 4.166, 23.603], [0.084, 7.665, 22.07], [8.856, 2.438, 19.29], [1.247, 7.752, 18.134], [0.083, 4.161, 22.078], [5.679, 6.004, 17.899], [9.173, 5.914, 21.586], [9.211, 7.666, 23.539], [3.926, 5.91, 21.586], [2.668, 9.416, 23.167], [3.924, 2.417, 21.591], [5.331, 4.158, 22.077], [2.384, 7.568, 16.461], [6.448, 5.908, 21.786], [6.561, 4.1, 17.245], [5.28, 7.741, 15.613], [5.052, 9.371, 17.828], [0.165, 6.018, 17.981], [4.032, 2.661, 15.993], [4.963, 2.497, 17.851], [2.842, 7.338, 19.301], [2.181, 4.958, 14.458], [5.258, 4.152, 20.026], [7.639, 9.652, 17.558], [9.047, 9.024, 15.457], [8.349, 5.395, 14.016], [7.472, 2.27, 17.71], [7.672, 4.403, 15.759], [3.781, 6.094, 15.19], [3.498, 9.541, 16.145], [4.849, 0.872, 13.944], [2.238, 3.066, 16.387], [3.553, 2.134, 14.125], [1.403, 2.128, 14.575], [5.107, 1.002, 15.881], [1.12, 3.964, 18.01], [4.076, 9.701, 14.058]]}, "structure_after_r2SCAN": {"cell_angstrom": [10.5, 10.5, 29.0], "elements": "O O O O Si O Si O O O O O Si O O Si Si Si O Si Si O O O Si O Si O O Si O O O Si O O O O O Si Si O O Si O O O O O Si Si O O O O O O Si Si O Si O O O Si Si O O Si O O Si O Hf Hf O O O O O O O O O O O O Hf O O Hf Hf O O O Hf Hf O O Hf O Hf Hf O Hf Hf Hf Hf O O Hf O Hf O O O O O O O O O O Hf O O O O Hf Hf Hf Hf O O O O Hf O Hf O O Hf O O O Ga O O O O O Y Y O O Y Y Ga O O Y O Y O", "tags": "01001111001000010100011011110001001000001110110010001011111100011010110121211222221112211222122211121112112111222212111121112122211212222221211111111111111111111111", "positions_angstrom": [[7.958, 3.794, 7.757], [6.368, 8.74, 10.102], [5.118, 6.359, 5.457], [9.864, 5.05, 6.206], [2.961, 9.566, 9.719], [0.794, 2.773, 9.858], [3.202, 4.334, 11.084], [6.026, 0.017, 12.327], [9.252, 0.925, 7.908], [0.346, 1.408, 5.775], [4.622, 3.92, 11.722], [6.62, 9.999, 7.771], [1.799, 3.466, 8.719], [5.679, 4.941, 7.546], [5.818, 0.955, 5.598], [10.544, 7.769, 12.344], [1.825, 1.175, 6.453], [3.872, 7.056, 11.377], [1.164, 7.209, 6.664], [4.845, 2.131, 6.149], [5.746, 4.946, 5.913], [6.392, 3.71, 9.818], [8.647, 0.345, 12.358], [1.703, 10.051, 6.458], [0.908, 1.29, 10.493], [1.217, 6.68, 12.629], [6.668, 7.281, 10.791], [6.798, 2.332, 11.957], [5.318, 7.782, 7.786], [0.31, 5.913, 7.238], [3.46, 8.271, 6.112], [1.961, 4.022, 12.113], [8.858, 8.914, 8.937], [5.643, 9.071, 8.72], [3.284, 8.505, 10.905], [2.117, 8.838, 8.537], [7.311, 4.863, 5.448], [4.976, 3.59, 5.397], [1.847, 2.175, 7.741], [2.095, 8.552, 6.939], [9.175, 7.415, 9.479], [0.464, 9.342, 12.387], [7.631, 0.628, 10.051], [9.296, 1.217, 6.279], [7.041, 7.585, 12.328], [3.134, 3.689, 9.583], [4.357, 10.012, 9.038], [9.771, 6.56, 8.263], [7.824, 6.625, 9.894], [6.4, 3.652, 8.23], [5.002, 7.804, 6.186], [8.697, 2.614, 5.703], [10.071, 7.473, 10.819], [8.28, 0.032, 5.729], [10.222, 0.286, 10.099], [10.261, 0.484, 14.349], [2.914, 5.903, 10.819], [8.897, 0.026, 9.201], [7.279, 0.827, 11.632], [10.184, 4.563, 13.384], [6.719, 10.214, 6.134], [3.318, 1.574, 5.875], [5.481, 2.404, 7.659], [0.676, 1.411, 12.135], [10.197, 0.229, 12.772], [8.514, 4.124, 6.26], [2.275, 0.444, 10.244], [6.064, 8.851, 5.509], [6.246, 3.788, 11.43], [7.056, 4.892, 12.216], [1.253, 4.799, 7.97], [1.164, 5.11, 13.126], [6.63, 2.432, 21.379], [9.075, 9.437, 18.97], [8.095, 2.429, 22.772], [9.504, 7.619, 13.564], [2.458, 9.675, 18.096], [1.377, 5.932, 21.382], [1.378, 9.436, 21.379], [1.38, 2.435, 21.389], [9.353, 9.445, 21.182], [4.141, 7.686, 23.138], [7.853, 0.666, 19.251], [5.237, 6.586, 10.61], [8.088, 7.205, 15.802], [6.947, 4.178, 23.201], [4.104, 9.446, 21.183], [1.129, 0.706, 17.599], [10.336, 2.299, 17.379], [4.14, 4.184, 23.149], [5.517, 7.68, 21.673], [8.1, 5.929, 22.771], [8.112, 7.534, 18.684], [1.702, 7.685, 23.191], [9.356, 2.433, 21.19], [5.511, 0.682, 21.671], [6.429, 0.713, 17.709], [4.226, 7.037, 12.961], [5.02, 4.279, 15.578], [0.261, 0.685, 21.674], [10.438, 9.318, 17.325], [6.715, 7.797, 16.983], [4.095, 9.218, 19.145], [6.953, 7.68, 23.197], [4.485, 5.917, 19.079], [5.843, 8.608, 13.586], [8.1, 9.434, 22.768], [4.019, 2.674, 19.105], [7.146, 9.549, 14.628], [10.426, 0.576, 19.416], [2.85, 5.932, 22.768], [6.627, 9.431, 21.383], [2.848, 2.433, 22.776], [9.387, 4.184, 23.145], [2.27, 1.951, 18.651], [1.696, 0.682, 23.2], [8.131, 4.432, 18.53], [1.949, 0.453, 15.788], [10.561, 7.795, 19.55], [3.149, 4.514, 18.532], [9.387, 0.682, 23.146], [5.413, 7.738, 19.592], [10.475, 4.108, 19.531], [9.352, 5.95, 19.049], [6.944, 0.682, 23.197], [5.059, 0.676, 19.42], [4.138, 0.685, 23.145], [1.699, 4.186, 23.203], [0.265, 7.685, 21.669], [9.03, 2.457, 18.901], [1.372, 7.778, 17.791], [0.264, 4.182, 21.677], [5.814, 5.994, 17.537], [9.354, 5.935, 21.185], [9.392, 7.686, 23.138], [4.107, 5.93, 21.185], [2.848, 9.437, 22.766], [4.104, 2.437, 21.191], [5.512, 4.178, 21.676], [2.496, 7.56, 16.15], [6.628, 5.928, 21.386], [6.692, 4.09, 16.92], [5.301, 7.709, 15.368], [5.194, 9.407, 17.462], [0.292, 6.051, 17.596], [4.199, 2.628, 15.638], [5.14, 2.478, 17.496], [2.986, 7.369, 18.95], [2.042, 4.97, 14.466], [5.407, 4.174, 19.633], [7.793, 9.653, 17.249], [9.086, 9.14, 15.257], [8.322, 5.644, 13.824], [7.644, 2.265, 17.341], [7.821, 4.429, 15.489], [3.831, 6.042, 14.958], [3.575, 9.517, 15.823], [4.894, 0.834, 13.626], [2.438, 2.97, 16.124], [3.634, 2.128, 13.781], [1.531, 2.169, 14.301], [5.211, 0.993, 15.526], [1.273, 4.014, 17.6], [4.105, 9.668, 13.753]]}, "run_times": ["melt and quench of 2 cells with the learned potential PET-MAD, 64 runs (164 atoms): 2,831 to 5,038 s each on 4 vCPUs (AMD EPYC, Intel Xeon).", "r²SCAN relaxation, 128 runs (164 atoms): 103 to 878 s each on 16 vCPUs (AMD EPYC, Intel Xeon).", "HSE06 single point, 4 runs (164 atoms): 434 to 702 s each on 16 vCPUs (AMD EPYC, Intel Xeon)."]}